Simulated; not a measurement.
{"formula": "Cu4Au3Zn4", "space_group": "Immm", "property": "Bader charges", "method": {"name": "r²SCAN, with Bader's analysis of the density", "program": "our DFT code", "known_error": "In our tests on over 100 crystals, our DFT code's and VASP's mean charges of an element differed by 0.01 e in the median, and by about 0.3 e at most, in perchlorates, where our DFT code's match a calculation with all the electrons."}, "notes": ["Sites are numbered by element in the order of the structure's list, and are given only where an element's atoms differ by 0.05 e or more.", "A Bader charge is not an oxidation state: in a salt it's usually smaller, and in an alloy it also counts how the atoms share the space.", "Our own script averages the atoms' charges, and gives any maximum of the density on a bond between two like atoms of a non-metal or metalloid to those atoms.", "Electrons between the atoms, as in an electride, count as an atom's unless the density has a maximum there.", "The values leave out spin–orbit coupling."], "structure": {"cell": {"a": 2.923, "b": 3.319, "c": 31.482}, "sites": [["Cu", "4i", 0, 0, 0.0898], ["Cu", "4i", 0, 0, 0.2703], ["Au", "2a", 0, 0, 0], ["Au", "4i", 0, 0, 0.3605], ["Zn", "4i", 0, 0, 0.189], ["Zn", "4i", 0, 0, 0.4492]], "relaxed_in": "r²SCAN", "starting_structure": "a calculated one from the Alexandria database"}, "values": {"mean_charges_e": {"Cu": 0.03, "Au": -0.6, "Zn": 0.42}, "charges_of_unlike_sites_e": {"Cu1": 0.12, "Cu2": -0.06, "Au1": -0.64, "Au2": -0.58}, "mean_basin_volumes_Å3": {"Cu": 12.2, "Au": 19.2, "Zn": 11.6}}, "ground_state": {"method": "r²SCAN", "program": "our DFT code", "energy_above_hull_meV_per_atom": 20, "magnetic_order": "none"}, "run_times": {"this_property": ["Our DFT code, r²SCAN single point with Bader charges (11 atoms, 648 k-points): 84 s on 4 vCPUs (AMD EPYC)."]}}